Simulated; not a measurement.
{"formula": "Hg2P2O7·2H2O", "space_group": "P-1", "property": "point defect", "of": {"defect": "O vacancy", "site": ["O", "2i", 0.1171, 0.1725, 0.555]}, "method": {"name": "HSE06 supercell at one k-point, with the atoms held where r²SCAN left them after a search in PBEsol, and corrected for its size", "program": "VASP 6.6.1, with our DFT code for the band gap and the permittivities, and pydefect 0.10.1 for the correction", "known_error": "Seven anion vacancies' levels were 0.5 eV from measured ones on average."}, "notes": ["Charges from +2 to 0 were calculated, in a supercell of 102 atoms whose images lie 10.4 Å apart. There, at one mean-value k-point, away from Γ, VASP relaxed ten defect structures with PBEsol, and then, with r²SCAN, the best at each charge that the defect held. A relaxation stops, often at its first step in the second functional, once it is predicted to gain under 4 meV more in the first or 8 meV in the second, and that gain is counted. One that runs out of steps may have up to 50 meV left. The size correction (after Kumagai and Oba) uses a static permittivity of 7.5 to 12.1 by axis. Of three sites it is on the one that is lowest at a charge of +2, by 1.25 and 2.13 eV in PBEsol. Its other charges were started only there, and on another site its levels may differ. Of the nine sites that O has, only three were calculated.", "Only the nearest neighbours are listed, so longer bonds may be left out.", "The remaining notes are on the crystal's structure and ground state.", "The gap in r²SCAN is typically 20 to 30% too narrow, by our tests."], "caution": "Some of these results are doubtful; see the notes after them.", "values": {"host_band_gap_eV": 3.77, "stable_charges": [2, 0], "further_charges_may_be_stable": true, "transition_levels": [{"charges": "+2/0", "above_valence_band_eV": 2.69, "below_conduction_band_eV": 1.08}]}, "structure": {"cell": {"a": 6.949, "b": 7.444, "c": 7.968, "alpha": 84.65, "beta": 75.13, "gamma": 72.69}, "sites": [["Hg", "2i", 0.1938, 0.2275, 0.0246], ["Hg", "2i", 0.2571, 0.6398, 0.255], ["H", "2i", 0.1737, 0.279, 0.5143], ["H", "2i", 0.189, 0.1088, 0.6444], ["H", "2i", 0.2051, 0.0384, 0.3721], ["H", "2i", 0.4246, 0.9646, 0.2493], ["P", "2i", 0.2244, 0.5351, 0.6875], ["P", "2i", 0.3306, 0.7965, 0.86], ["O", "2i", 0.0072, 0.4321, 0.2269], ["O", "2i", 0.1171, 0.1725, 0.555], ["O", "2i", 0.1622, 0.7646, 0.018], ["O", "2i", 0.2718, 0.4866, 0.4975], ["O", "2i", 0.2746, 0.7331, 0.694], ["O", "2i", 0.2783, 0.9738, 0.2605], ["O", "2i", 0.3109, 0.0068, 0.8211], ["O", "2i", 0.3613, 0.3874, 0.7841], ["O", "2i", 0.4526, 0.315, 0.1316]], "relaxed_in": "r²SCAN", "starting_structure": "a measured one from the Crystallography Open Database"}, "ground_state": {"method": "r²SCAN", "program": "our DFT code", "energy_above_hull_meV_per_atom": 5, "magnetic_order": "none"}, "notes_on_the_results": {"notes": ["VASP then ran HSE06 on three of the defect's structures and on the perfect cell, with the atoms held. Those are the states that were stable in r²SCAN or might become so, and the hybrid hasn't tested any other charge. The valence-band top is the perfect cell's highest level, moved by r²SCAN's step from its k-point to the true top, and the gap of 3.8 eV is HSE06's by our DFT code. These values leave out spin–orbit coupling, which narrows the ground state's gap by 0.03 eV.", "As the Fermi level rises through the gap, the defect's charge goes from +2 to 0. (+2/0) lies 2.69 eV above the valence-band top and 1.08 eV below the conduction-band bottom. It takes more than one electron at once (negative U), and there the charge +1 lies 0.70 eV higher. No negative state was found to be stable in the gap.", "Counting from the valence-band top, the study from r²SCAN's energies, in the same gap, has (+2/0) at 2.55 eV.", "At a charge of +2, one H atom nearby moves 2.0 Å away from the site, and then has 1 O at 1.06 Å, while one other H atom moves 2.0 Å away from the site. At a charge of 0, its 2 nearest H (at first 0.98 Å away) move about 0.6 Å inwards.", "At a charge of 0 at least one starting structure didn't settle, or rearranged the whole cell, and is left out. No run was made at a negative charge, since the search stops where PBEsol shows no level of the defect's own for more electrons, so such a state isn't ruled out.", "HSE06 often makes so wide a gap too narrow, by a few tenths of an eV or, in the widest, by over 2 eV, so levels may lie further from one edge or both than is given, and one just inside the true gap may be missed."]}, "run_times": {"this_property": ["Our DFT code, r²SCAN single point, 2 runs (34 atoms): 8 s (36 k-points) and 19 s (120 k-points) on 16 vCPUs.", "Our DFT code, HSE06 single point with band energies (34 atoms, 36 k-points, bands at 1 k-point): 2.5 min on 32 vCPUs (AMD EPYC).", "Our DFT code, r²SCAN single point with band energies (34 atoms, 60 k-points, bands at 4 k-points): 10 s on 16 vCPUs (AMD EPYC).", "Our DFT code, r²SCAN DFPT Γ-point phonons, permittivity and Born charges with their ground state (34 atoms, 48 k-points, further k-points of its own for the field's response): 2.9 min on 16 vCPUs (AMD EPYC).", "pydefect, finite-size charge corrections, 12 runs: 2 to 5 s each on 4 vCPUs, summing to 36 s.", "Its runs, timed or not, include those on the perfect crystal, and the semilocal search for the defect's structures."]}}